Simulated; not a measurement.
{"series": "Knocking Al, kicked with any ligands of its own, off bare α-Al₂O₃(0001), along the normal, after a modification (O replaced by 2 Cl)", "what_changes": "the coverage, and with it the site", "about": "These values are gathered from the members' own records, and the series may have further members that aren't given here. A pair of members is compared in the methods that have both. The methods disagree on it if two put it in opposite orders, each by more than any stated margin, and it's otherwise too close to tell if one is within that margin. Signs are counted likewise. A percentage is null where the mean size is within the margin. Agreement between methods doesn't show that they're right.", "quantities": [{"quantity": "the least kick that takes it off, in eV", "methods_and_checks": ["Molecular dynamics in r²SCAN in VASP, on few k-points, with each threshold found to within 3%. Where surfaces are compared, each has one site, chosen for its few bonds to the host, and beside a foreign atom if any is. It needn't be the easiest site. A group's atoms all get the same velocity, and the threshold for a recoil of just one of them could be quite different. A sample was searched again in other functionals. Three thresholds in r²SCAN were checked against electron-beam damage. A threshold's largest part is the energy to free an atom, which was checked by 24 elements' cohesive energies, without zero-point or spin–orbit terms. In r²SCAN those are a mean of 0.36 eV (6%) off, and the differences between elements 0.51 eV (25%), of which 94% have the right sign. The three thresholds meet the marks that were set beforehand, and those differences miss theirs, of 20%. Neither check has a surface of this sort, so it's unchecked."], "members": [{"member": "none: Al from atom 133, with 3 bonds to O", "note": "Its own record lists doubts.", "r²SCAN": 16.9}, {"member": "4 in the cell, or 2.9 per nm²: AlCl from atom 130, with 4 bonds to Cl and O", "note": "AlCl₃ leaves. After a weaker kick it comes back while moving fast sideways, and might then bounce off. Its own record lists doubts.", "r²SCAN": 9.01}, {"member": "7 in the cell, or 5.1 per nm²: AlCl₂ from atom 111, with 2 bonds to Cl", "note": "AlCl₃ leaves. Its own record lists doubts.", "r²SCAN": 4.14}]}, {"quantity": "the frozen removal energy, in eV", "methods_and_checks": ["In VASP, on few k-points. The energy to take the kicked atoms far away with every atom frozen, theirs and the slab's, as single points on the r²SCAN structure. The slab and the free atoms are each neutral, and each the lowest that a few starting spins led to. The other methods start from r²SCAN's electronic states, and only rVV10 has long-range dispersion. Nothing relaxes, so it's more than a desorption energy. It can't be measured."], "members": [{"member": "none: Al from atom 133, with 3 bonds to O", "note": "Its own record lists doubts.", "r²SCAN": 14.37, "r²SCAN+rVV10": 14.54, "PBEsol": 14.7, "RPBE": 13.05, "HSE06": 14.15}, {"member": "4 in the cell, or 2.9 per nm²: AlCl from atom 130, with 4 bonds to Cl and O", "note": "Its own record lists doubts.", "r²SCAN": 10.1, "r²SCAN+rVV10": 10.44, "PBEsol": 9.65, "RPBE": 8.28, "HSE06": 10.06}, {"member": "7 in the cell, or 5.1 per nm²: AlCl₂ from atom 111, with 2 bonds to Cl", "note": "Its own record lists doubts.", "r²SCAN": 5.38, "r²SCAN+rVV10": 5.61, "PBEsol": 5.22, "RPBE": 4.51, "HSE06": 5.39}], "agreement": {"margin": 0.1, "all methods": {"on_each_member's_sign": {"agree": 3, "disagree": 0}, "on_each_pair's_order": {"agree": 3, "disagree": 0}}, "r²SCAN+rVV10 against r²SCAN": {"on_each_member's_sign": {"agree": 3, "disagree": 0}, "on_each_pair's_order": {"agree": 3, "disagree": 0}, "mean_difference": 0.247, "mean_absolute_difference_as_percent_of_the_mean_size": 2.5, "mean_absolute_difference_in_changes_between_members_as_percent_of_their_mean_size": 1.9}, "PBEsol against r²SCAN": {"on_each_member's_sign": {"agree": 3, "disagree": 0}, "on_each_pair's_order": {"agree": 3, "disagree": 0}, "mean_difference": -0.0933, "mean_absolute_difference_as_percent_of_the_mean_size": 3.1, "mean_absolute_difference_in_changes_between_members_as_percent_of_their_mean_size": 8.7}, "RPBE against r²SCAN": {"on_each_member's_sign": {"agree": 3, "disagree": 0}, "on_each_pair's_order": {"agree": 3, "disagree": 0}, "mean_difference": -1.34, "mean_absolute_difference_as_percent_of_the_mean_size": 13.4, "mean_absolute_difference_in_changes_between_members_as_percent_of_their_mean_size": 10.6}, "HSE06 against r²SCAN": {"on_each_member's_sign": {"agree": 3, "disagree": 0}, "on_each_pair's_order": {"agree": 3, "disagree": 0}, "mean_difference": -0.0833, "mean_absolute_difference_as_percent_of_the_mean_size": 0.9, "mean_absolute_difference_in_changes_between_members_as_percent_of_their_mean_size": 2.6}}}]}